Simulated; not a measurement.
{"formula": "Rb3PdBr6", "space_group": "P2_1/c", "property": "Bader charges", "method": {"name": "r²SCAN+rVV10, with Bader's analysis of the density", "program": "our DFT code", "known_error": "In our tests on over 100 crystals, our DFT code's and VASP's mean charges of an element differed by 0.01 e in the median, and by about 0.3 e at most, in perchlorates, where our DFT code's match a calculation with all the electrons."}, "notes": ["Sites are numbered by element in the order of the structure's list, and are given only where an element's atoms differ by 0.05 e or more.", "A Bader charge is not an oxidation state: in a salt it's usually smaller, and in an alloy it also counts how the atoms share the space.", "Our own script averages the atoms' charges, and gives any maximum of the density on a bond between two like atoms of a non-metal or metalloid to those atoms.", "The remaining notes are on the crystal's structure and ground state.", "Without a U, the gap in r²SCAN+rVV10 of a compound with moments on an open d shell can be several times too narrow.", "r²SCAN+rVV10 can choose the wrong magnetic order, or give one to a crystal that really has none."], "values": {"mean_charges_e": {"Rb": 0.85, "Pd": 0.72, "Br": -0.54}, "charges_of_unlike_sites_e": {"Br1": -0.49, "Br2": -0.63, "Br3": -0.5}, "mean_basin_volumes_Å3": {"Rb": 28.8, "Pd": 15.4, "Br": 40.2}}, "structure": {"cell": {"a": 7.376, "b": 8.53, "c": 13.284, "beta": 123.56}, "sites": [["Rb", "2a", 0, 0, 0], ["Rb", "4e", 0.2169, 0.0946, 0.7589], ["Pd", "2d", 0.5, 0, 0.5], ["Br", "4e", 0.1702, 0.1456, 0.4583], ["Br", "4e", 0.2904, 0.718, 0.442], ["Br", "4e", 0.387, 0.0293, 0.2865]], "relaxed_in": "r²SCAN+rVV10", "starting_structure": "a calculated one from the Alexandria database"}, "ground_state": {"method": "r²SCAN+rVV10", "program": "our DFT code", "energy_above_hull_meV_per_atom": 74, "magnetic_order": "antiferromagnetic"}, "notes_on_the_results": {"notes": ["The remaining notes are on the crystal's structure and ground state.", "The spins lie 7.4 Å or more apart and hardly couple, so they would be paramagnetic at all but the lowest temperatures."]}, "run_times": {"this_property": ["Our DFT code, r²SCAN+rVV10 single point with Bader charges (40 atoms, 32 k-points, spin-polarised): 76 s on 16 vCPUs (AMD EPYC)."]}}